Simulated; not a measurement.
{"formula": "Li6PuO6", "space_group": "R-3m", "property": "Bader charges", "method": {"name": "r²SCAN+U (U = 1 eV on Pu), with Bader's analysis of the density", "program": "our DFT code", "known_error": "In our tests on over 100 crystals, our DFT code's and VASP's mean charges of an element differed by 0.01 e in the median, and by about 0.3 e at most, in perchlorates, where our DFT code's match a calculation with all the electrons."}, "notes": ["A Bader charge is not an oxidation state: in a salt it's usually smaller, and in an alloy it also counts how the atoms share the space.", "Our own script averages the atoms' charges, and gives any maximum of the density on a bond between two like atoms of a non-metal or metalloid to those atoms.", "The values leave out spin–orbit coupling.", "The remaining notes are on the crystal's structure and ground state.", "With spin–orbit coupling a gap in r²SCAN+U is usually too narrow, so it needn't be nearer the real one than the gap without.", "r²SCAN+U can choose the wrong magnetic order, or give one to a crystal that really has none."], "caution": "The crystal's structure or ground state is in some doubt; see the notes after the results.", "values": {"mean_charges_e": {"Li": 0.89, "Pu": 2.65, "O": -1.33}, "mean_basin_volumes_Å3": {"Li": 3.1, "Pu": 14.1, "O": 18.2}}, "structure": {"cell": {"a": 8.315, "c": 7.346}, "sites": [["Li", "18f", 0.3531, 0, 0], ["Pu", "3a", 0, 0, 0], ["O", "18h", 0.1229, 0.8771, 0.1475]], "relaxed_in": "r²SCAN+U (U = 1 eV on Pu)", "starting_structure": "a calculated one, made by putting other elements into a structure from the Materials Project or the Crystallography Open Database and relaxing it with the learned potential PET-OMat"}, "ground_state": {"method": "r²SCAN+U", "program": "our DFT code", "energy_above_hull_meV_per_atom": 0, "magnetic_order": "antiferromagnetic"}, "notes_on_the_results": {"notes": ["The basins leave out 3% of the cell, where the density is under 0.001 electrons per bohr³.", "The remaining notes are on the crystal's structure and ground state.", "The ground state's moments on plutonium are the spins alone, without the orbital moments that spin–orbit coupling brings. The real moments on plutonium, and their order, may be quite different, or they may vanish."]}, "run_times": {"this_property": ["Our DFT code, r²SCAN+U single point with Bader charges (26 atoms, 175 k-points, spin-polarised): 24 s on 16 vCPUs (Intel Xeon)."]}}